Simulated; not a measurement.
{"formula": "Ca(OH)I", "space_group": "C2/m", "property": "electric field gradients and quadrupole couplings", "method": {"name": "r²SCAN+rVV10", "program": "dft", "known_error": "In our tests on 74 crystals, 83 quadrupole couplings of various elements lay typically 10% from the measured ones, and within 25% four times in five, though small ones can be far off."}, "notes": ["The gradients are for atoms at rest. Vzz is the tensor's principal value of largest size. A coupling is the size of eQVzz/h, for the isotope's tabulated quadrupole moment Q (Stone, IAEA, INDC(NDS)-0833, 2021).", "Spin–orbit coupling is left out, which can move the gradients at and beside I. In our tests it moved some heavy elements' by next to nothing, and Bi's in Bi₂Se₃ by over half.", "Our tests had no ²H. Where water or a CH₃, NH₃ or NH₄ group turns, a measured coupling is an average, and can be far smaller.", "The remaining notes are on the crystal's structure and ground state.", "The gap in r²SCAN+rVV10 is typically 20 to 30% too narrow, by our tests."], "caution": "The crystal's structure or ground state is in some doubt; see the notes after the results.", "values": {"sites": {"Ca": {"Vzz_1e21_V_per_m2": 4.02, "asymmetry": 0.69, "isotope": "43Ca", "quadrupole_coupling_size_MHz": 3.96, "highest_NQR_line_MHz": 0.806}, "O": {"Vzz_1e21_V_per_m2": 12.3, "asymmetry": 0.01, "isotope": "17O", "quadrupole_coupling_size_MHz": 7.59, "highest_NQR_line_MHz": 2.28}, "H": {"Vzz_1e21_V_per_m2": 4.34, "asymmetry": 0.01, "isotope": "2H", "quadrupole_coupling_size_MHz": 0.3, "highest_NQR_line_MHz": 0.226}, "I": {"Vzz_1e21_V_per_m2": -5.36, "asymmetry": 0.78, "Vzz_axis": "along b", "isotope": "127I", "quadrupole_coupling_size_MHz": 89.1, "highest_NQR_line_MHz": 24.4}}}, "structure": {"cell": {"a": 11.903, "b": 4.137, "c": 7.06, "beta": 108.7}, "sites": [["Ca", "4i", 0.2083, 0, 0.2857], ["O", "4i", 0.3373, 0, 0.6109], ["H", "4i", 0.4211, 0, 0.6266], ["I", "4i", 0.0995, 0, 0.8066]], "relaxed_in": "r²SCAN+rVV10", "starting_structure": "a calculated one, made by putting other elements into a structure from the Materials Project or the Crystallography Open Database and relaxing it with the learned potential PET-OMat"}, "ground_state": {"method": "r²SCAN+rVV10", "program": "dft", "energy_above_hull_meV_per_atom": 0, "magnetic_order": "none"}, "notes_on_the_results": {"notes": ["By Löwdin's projections, I's p orbital along the axis of Vzz holds 1.85 electrons, and the two across it 1.82 each on average. These counts move charge from anions to cations, so they compare only between sites with like neighbours, and to about 0.03 electron. In our tests an imbalance of under 0.2 electron followed the gradient poorly.", "The remaining notes are on the crystal's structure and ground state.", "The crystal's strongest bonds, judged by their lengths, formed layers before its relaxation, and now form a three-dimensional network."]}, "run_times": {"this_property": ["r²SCAN+rVV10 single point with electric field gradients (8 atoms, 240 k-points): 29 s on 4 vCPUs (Intel Xeon).", "r²SCAN+rVV10 single point (8 atoms, 240 k-points): 20 s on 4 vCPUs (Intel Xeon).", "Together these used 3.3 vCPU-minutes."]}}